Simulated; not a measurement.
{"formula": "Na3La2PuS6", "space_group": "C2/m", "property": "electric field gradients and quadrupole couplings", "method": {"name": "r²SCAN+rVV10", "program": "our DFT code", "known_error": "In our tests on 74 crystals, none a known magnet or with a U, 83 quadrupole couplings lay typically 10% from the measured ones, but small ones can be far off, and in four salts with nearly degenerate d orbitals Fe's Mössbauer splittings were mostly 1.6 to 3 times too large."}, "notes": ["The gradients are for atoms at rest. Vzz is the tensor's principal value of largest size. A coupling is the size of eQVzz/h, for the isotope's tabulated quadrupole moment Q (Stone, IAEA, INDC(NDS)-0833, 2021). A site's number counts its element's sites in the structure's order.", "Spin–orbit coupling is left out, which can move the gradients at and beside Pu. In our tests it moved some heavy elements' by next to nothing, and Bi's in Bi₂Se₃ by over half.", "The gradients are those of the magnetic state, whose order, uneven filling of the orbitals or slight distortion can give a site a gradient or an asymmetry that the structure's symmetry forbids. Where it makes a site's atoms differ, the largest is given. An NQR line leaves out the hyperfine field of that order, which would split it.", "The remaining notes are on the crystal's structure and ground state.", "A partly filled 5f shell has several states in r²SCAN, and a calculation can end in one that is up to 0.1 eV per atom above the lowest, with another gap and another ranking of the magnetic orders.", "r²SCAN puts the filled 5f levels of plutonium too high and the empty ones too low, so the real gap may be much wider than r²SCAN's.", "With spin–orbit coupling a gap in r²SCAN+rVV10 is usually too narrow, so it needn't be nearer the real one than the gap without.", "r²SCAN+rVV10 can choose the wrong magnetic order, or give one to a crystal that really has none."], "caution": "Some of these results are doubtful; see the notes after them.", "values": {"sites": {"Na1": {"Vzz_1e21_V_per_m2": 0.25, "asymmetry": 0.32, "Vzz_axis": "towards a neighbouring S", "isotope": "23Na", "quadrupole_coupling_size_MHz": 0.633, "highest_NQR_line_MHz": 0.322}, "Na2": {"Vzz_1e21_V_per_m2": -0.128, "asymmetry": 0.54, "Vzz_axis": "towards a neighbouring S", "isotope": "23Na", "quadrupole_coupling_size_MHz": 0.321, "highest_NQR_line_MHz": 0.168}, "La": {"Vzz_1e21_V_per_m2": 5.29, "asymmetry": 0.03, "isotope": "139La", "quadrupole_coupling_size_MHz": 26.3, "highest_NQR_line_MHz": 5.64}, "Pu": {"Vzz_1e21_V_per_m2": null}, "S1": {"Vzz_1e21_V_per_m2": 0.44, "asymmetry": 0.89, "isotope": "33S", "quadrupole_coupling_size_MHz": 0.732, "highest_NQR_line_MHz": 0.411}, "S2": {"Vzz_1e21_V_per_m2": 0.83, "asymmetry": 0.07, "isotope": "33S", "quadrupole_coupling_size_MHz": 1.39, "highest_NQR_line_MHz": 0.696}}}, "structure": {"cell": {"a": 7.222, "b": 12.472, "c": 6.969, "beta": 110.16}, "sites": [["Na", "2a", 0, 0, 0], ["Na", "4g", 0, 0.334, 0], ["La", "4h", 0, 0.1667, 0.5], ["Pu", "2d", 0, 0.5, 0.5], ["S", "4i", 0.2526, 0, 0.7362], ["S", "8j", 0.2423, 0.3372, 0.7377]], "relaxed_in": "r²SCAN+rVV10", "starting_structure": "a calculated one from the Alexandria database"}, "ground_state": {"method": "r²SCAN+rVV10", "program": "our DFT code", "energy_above_hull_meV_per_atom": 2, "magnetic_order": "ferromagnetic", "kind_of_order_is_decided_in_this_method": false}, "repeats": [{"of": "a calculation of field gradients", "report": ["Where the record gives no value, any figure that this repeat has for it isn't a value either.", "Electric field gradients at Na, by VASP in r²SCAN+rVV10, for the crystal at rest. Vzz is the tensor's principal value of largest size, in 10²¹ V/m², and η its asymmetry. C_Q is the size of eQVzz/h, for ²³Na, which has spin 3/2 and Q = +104 mb. Every atom is held where it was in our DFT code's calculation of the field gradients.", "Na1: Vzz = +0.27 towards a neighbouring S and η = 0.30, so ²³Na has C_Q = 0.671 MHz and its NQR line at 0.340 MHz.", "Na2: Vzz = −0.133 towards a neighbouring S and η = 0.49, so ²³Na has C_Q = 0.335 MHz and its NQR line at 0.174 MHz.", "Of these sites Na1 counts, since its gradient is the largest.", "Vzz at other sites: La +5.10, Pu +10.9, S1 +0.51, S2 +0.82. Vzz at Pu is unsure, since the f shell may be partly filled, and this calculation can't be relied on for which of its orbitals are filled.", "Spin–orbit coupling is left out, which can move the gradients at and beside Pu.", "In our tests in r²SCAN, gradients of under 10²¹ V/m² differed between the two codes by 0.09 × 10²¹ or more at one site in ten.", "The number of sites follows from the structure, which the repeat holds, so it isn't checked."]}], "notes_on_the_results": {"notes": ["In 10²¹ V/m², Vzz comes out as +11.4 (asymmetry 0.52) at Pu. That isn't given as a value, since the f shell may be partly filled, and this calculation can't be relied on for which of its orbitals are filled.", "Where the asymmetry is near 1, Vzz's sign and axis say little.", "The remaining notes are on the crystal's structure and ground state.", "The ground state's moments on plutonium are the spins alone, without the orbital moments that spin–orbit coupling brings. The real moments on plutonium, and their order, may be quite different, or they may vanish.", "The magnetic order is undecided, since the lowest states are too close to rank with confidence."]}, "run_times": {"this_property": ["Our DFT code, r²SCAN+rVV10 single point with electric field gradients (12 atoms, 192 k-points, spin-polarised): 44 s on 16 vCPUs (Intel Xeon)."]}}